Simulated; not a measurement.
{"formula": "In4Ga", "space_group": "P4/nbm", "property": "vacancy", "of": {"defect": "In vacancy", "charge": 0}, "method": {"name": "r²SCAN supercell, relaxed in a fixed cell", "program": "dft", "known_error": "In 25 pure metals the vacancy's energy was 0.3 eV from the measured one on average and up to 1.1 eV off; no alloy or metallic compound was checked, and of magnetic compounds only two oxides, whose O vacancies were 0.3 and 0.9 eV too high."}, "notes": ["It is in a supercell of 60 atoms that repeats every 11.0 Å.", "Its cell was run without spin, so no moment was looked for."], "caution": "Some of these results are doubtful; see the notes after them.", "structure": {"origin_choice": 2, "cell": {"a": 6.454, "c": 6.09}, "sites": [["In", "8m", 0.0755, 0.9245, 0.2743], ["Ga", "2a", 0.25, 0.25, 0]], "relaxed_in": "r²SCAN", "starting_structure": "a calculated one from the Alexandria database"}, "values": {"formation_energy_with_its_atom_put_in_its_element_eV": 0.39, "the_same_with_no_atom_moved_eV": 0.58, "element_as": "tetragonal In (space group I4/mmm)", "change_of_net_moment_muB": null}, "ground_state": {"method": "r²SCAN", "program": "dft", "energy_above_hull_meV_per_atom": 27, "magnetic_order": "none"}, "notes_on_the_results": {"notes": ["Relaxing moves the nearest atoms: 2 Ga by 0.07 Å outwards on average; 6 In by between 0.23 Å inwards and 0.11 Å outwards.", "The vacancy is set against the supercell relaxed without it, which lies 0.02 eV above the undistorted crystal. A learned potential (PET-OMat) gave DFT its first guess. It also pushed the atoms around this vacancy to look for other minima, and the lowest that it reached in that way led DFT to a higher form. Also relaxed: the same site from a pushed guess, 0.03 eV higher (its largest move is Ga's 2.88 Å and its shortest new contact is Ga–Ga at 2.69 Å).", "The crystal lies above a mixture that has elemental In, so In's chemical potential in it may be above the element's, which would raise the energy by as much."]}, "run_times": {"this_property": ["The learned potential PET-OMat, relaxations of a supercell with a vacancy (59 atoms, 1 defect position): 60 s on 16 vCPUs (AMD EPYC).", "r²SCAN relaxation in a fixed cell, 3 runs (15 k-points): from 2.1 min (60 atoms, 5 steps) to 5.5 min (59 atoms, 11 steps) on 16 vCPUs (Intel Xeon), summing to 9.9 min.", "r²SCAN single point, 5 runs: from 67 s (59 atoms, 15 k-points) to 12 min (59 atoms, 128 k-points) on 16 vCPUs (Intel Xeon), summing to 31 min.", "r²SCAN single point (10 atoms, 90 k-points): 11 s on 4 vCPUs (AMD EPYC).", "Together these used 11 vCPU-hours.", "Its runs, timed or not, include those on the perfect crystal, but not any shared ones behind its element's energy."]}}